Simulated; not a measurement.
{"formula": "BaCaAg2Sb2", "space_group": "P-3m1", "property": "surface energy and work function", "of": {"face": "(1 0 -1 2)", "termination": "Sb, with Ag at 0.41 Å beneath it as cut"}, "method": {"name": "r²SCAN+rVV10 on a slab", "program": "dft", "known_error": "In our r²SCAN tests, work functions were 0.2 eV too low on average and up to 0.7 (37 faces of 16 crystals), and five elements' mean surface energies within 21% of measurement; compounds' are untested."}, "notes": ["The surface stress is rough: in our test on one face of a metal, it went from 0.8 to 1.9 N/m with the mesh and the thickness.", "The slab is bare and stoichiometric. A learned potential (PET-OMat) chose its cut and starting positions, from which r²SCAN+rVV10 relaxed it. A reconstruction may have been missed, and no other thickness was tried.", "The values leave out spin–orbit coupling."], "caution": "Some of these results are doubtful; see the notes after them.", "values": {"surface_energy_J_per_m2": 0.77, "work_function_eV": 3.43, "tensile_surface_stress_averaged_over_directions_N_per_m": 0.5, "outer_atoms_move_out_from_slab_middle_A": {"Sb": 0.03}}, "structure": {"cell": {"a": 4.774, "c": 8.475}, "sites": [["Ba", "1a", 0, 0, 0], ["Ca", "1b", 0, 0, 0.5], ["Ag", "2d", "1/3", "2/3", 0.3], ["Sb", "2d", "1/3", "2/3", 0.7315]], "relaxed_in": "r²SCAN+rVV10", "starting_structure": "a calculated one from the Alexandria database", "slab": {"atoms": 30, "thickness_A": 14.8, "surface_cell": {"a": 4.77, "b": 11.84, "gamma": 90.0}}}, "ground_state": {"method": "r²SCAN+rVV10", "program": "dft", "energy_above_hull_meV_per_atom": 1, "magnetic_order": "none"}, "notes_on_the_results": {"notes": ["Those differ slightly, which adds to the error of any difference between the runs, and can by itself fail a check.", "The cut breaks 7.1 Ba–Ag (3.75 Å), 7.1 Ca–Sb (3.38 Å), 3.5 Ag–Sb (2.77 Å), 3.5 Ba–Sb (3.57 Å) and 3.5 Ca–Ag (3.24 Å) bonds per nm², for the two new faces together.", "The remaining notes are on the crystal's structure and ground state.", "In r²SCAN+rVV10, a gap as narrow as this crystal's is often half the real one, or less."]}, "run_times": {"this_property": ["The learned potential PET-OMat, first guess at the structure, which DFT may not use (6 atoms): 7 s on 4 vCPUs (Intel Xeon).", "The learned potential PET-OMat, screening and relaxations of candidate slabs, 3 runs (at most 112 atoms): from 24 s (1 face) to 3.8 min (12 faces) on 16 vCPUs, summing to 5.0 min.", "r²SCAN+rVV10 relaxation in a fixed cell, 5 runs (cell with vacuum): from 55 s (24 atoms, 40 k-points, 4 steps) to 89 s (48 atoms, 20 k-points, 7 steps) on 16 vCPUs, summing to 5.7 min.", "r²SCAN+rVV10 single point, 8 runs: from 32 s (6 atoms, 1,344 k-points) to 81 s (12 atoms, 672 k-points) on 16 vCPUs, summing to 7.6 min.", "r²SCAN+rVV10 single point (24 atoms, 84 k-points, cell with vacuum): 2.4 min on 16 vCPUs (AMD EPYC).", "r²SCAN+rVV10 single point with band energies, 3 runs (cell with vacuum): from 40 s to 2.3 min (both of those: 24 atoms, 84 k-points, bands at 22 k-points) on 16 vCPUs, summing to 4.6 min.", "Together these used 6.7 vCPU-hours.", "These runs were for 5 cuts of its faces together."]}}